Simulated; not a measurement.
{"formula": "Y5Rh5Ga", "space_group": "Cmcm", "property": "electric field gradients and quadrupole couplings", "method": {"name": "r²SCAN", "program": "dft", "known_error": "In our tests on 74 crystals, 83 quadrupole couplings of various elements lay typically 10% from the measured ones, and within 25% four times in five, though small ones can be far off."}, "notes": ["The gradients are for atoms at rest. Vzz is the tensor's principal value of largest size. A coupling is the size of eQVzz/h, for the isotope's tabulated quadrupole moment Q (Stone, IAEA, INDC(NDS)-0833, 2021). A site's number counts its element's sites in the structure's order."], "caution": "Some of these results are doubtful; see the notes after them.", "values": {"sites": {"Y1": {"Vzz_1e21_V_per_m2": 2.89, "asymmetry": 0.74}, "Y2": {"Vzz_1e21_V_per_m2": -1.73, "asymmetry": 0.88}, "Y3": {"Vzz_1e21_V_per_m2": 5.44, "asymmetry": 0.79}, "Rh1": {"Vzz_1e21_V_per_m2": 7.41, "asymmetry": 0.07}, "Rh2": {"Vzz_1e21_V_per_m2": 7.51, "asymmetry": 0.47}, "Rh3": {"Vzz_1e21_V_per_m2": 10.7, "asymmetry": 0.98}, "Ga": {"Vzz_1e21_V_per_m2": 13.0, "asymmetry": 0.44, "Vzz_axis": "at 89° to its shortest bond (to Rh)", "isotope": "69Ga", "quadrupole_coupling_size_MHz": 53.9, "highest_NQR_line_MHz": 27.8}}}, "structure": {"cell": {"a": 4.005, "b": 10.506, "c": 21.718}, "sites": [["Y", "4c", 0, 0.3088, 0.25], ["Y", "8f", 0, 0.0226, 0.1579], ["Y", "8f", 0, 0.3, 0.067], ["Rh", "4c", 0, 0.5844, 0.25], ["Rh", "8f", 0, 0.2549, 0.6541], ["Rh", "8f", 0, 0.4135, 0.5542], ["Ga", "4a", 0, 0, 0]], "relaxed_in": "r²SCAN", "starting_structure": "a guess, made by putting other elements into another crystal's structure, and relaxing or resizing it with learned potentials"}, "ground_state": {"method": "r²SCAN", "program": "dft", "energy_above_hull_meV_per_atom": 37, "magnetic_order": "none"}, "notes_on_the_results": {"notes": ["By Löwdin's projections, Ga's p orbital along the axis of Vzz holds 0.69 electrons, and the two across it 0.81 each on average. These counts move charge from anions to cations, so they compare only between sites with like neighbours, and to about 0.03 electron. In our tests an imbalance of under 0.2 electron followed the gradient poorly.", "At Y1, Y2, Y3, Rh1, Rh2 and Rh3, a coarser mesh of k-points may change the gradient by up to a quarter, or by 0.04 × 10²¹ V/m² where it is small.", "Where the asymmetry is near 1, Vzz's sign and axis say little."]}, "run_times": {"this_property": ["r²SCAN single point with electric field gradients, 2 runs (22 atoms): 33 s (192 k-points) and 73 s (432 k-points) on 16 vCPUs (Intel Xeon).", "r²SCAN single point (22 atoms, 192 k-points): 57 s on 16 vCPUs (Intel Xeon).", "Together these used 43 vCPU-minutes."]}}